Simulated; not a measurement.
{"formula": "Sr2CuO2(CO3)", "space_group": "I4/m", "property": "magnetic ground state among collinear orders", "method": {"name": "r²SCAN", "program": "dft", "known_error": "On insulators without a U in our tests, it told rightly whether a magnet has a net moment or is an antiferromagnet in 124 of 135, missed measured ordered moments by 0.4 μB on average, and gave an order to 9 of 22 that really have none. Its competing phases and elements may have used one too. Put on one zero, their energies agreed within 0.13 meV per atom in nine of ten, but about one magnetic run in fifty ended in another state."}, "notes": ["The moments are spins alone, and a site's is that within a sphere whose radius is about 0.4 of its atom's shortest bond."], "caution": "Some of these results are doubtful; see the notes after them.", "values": {"magnetic_order": "antiferromagnetic", "kind_of_order_is_decided_in_this_method": true, "net_moment_μB_per_formula_unit": 0.0, "site_moments_μB": {"Cu": [0.5, -0.5]}, "list_of_orders": [{"order": "the ground state's order (spins opposed in all of the Cu–Cu pairs at 3.89 Å and none at 7.54 Å)", "energy_meV_per_magnetic_atom": -77}, {"order": "spins opposed in all of the Cu–Cu pairs at 3.89 Å and all at 7.54 Å", "energy_meV_per_magnetic_atom": -77}, {"order": "spins opposed in 3/4 of the Cu–Cu pairs at 3.89 Å and half at 7.54 Å", "energy_meV_per_magnetic_atom": -27}, {"order": "spins opposed in 1/4 of the Cu–Cu pairs at 3.89 Å and half at 7.54 Å (0.2 μB on Cu)", "energy_meV_per_magnetic_atom": -4.5}, {"order": "parallel spins (0.1 μB on Cu)", "energy_meV_per_magnetic_atom": 0}]}, "structure": {"cell": {"a": 7.788, "c": 15.051}, "sites": [["Sr", "4e", 0, 0, 0.1284], ["Sr", "4e", 0, 0, 0.3518], ["Sr", "8g", 0, 0.5, 0.1356], ["Cu", "8f", 0.25, 0.25, 0.25], ["C", "8h", 0.2447, 0.2642, 0], ["O", "8h", 0.0783, 0.266, 0], ["O", "16i", 0.0001, 0.2499, 0.2397], ["O", "16i", 0.1744, 0.2367, 0.4258]], "relaxed_in": "r²SCAN", "starting_structure": "a calculated one from the Materials Project"}, "ground_state": {"method": "r²SCAN", "program": "dft", "energy_above_hull_meV_per_atom": 23}, "notes_on_the_results": {"notes": ["By their coarse meshes of k-points, the list's energies can be several meV off.", "The crystal's relaxation began in space group I-4 with 36 atoms in the primitive cell, and ended within 0.03 Å of the higher symmetry of space group I4/m.", "Spins are opposed in all of the Cu–Cu pairs at 3.89 Å and in none at 5.51 Å. The spins form alternating (110) layers, 2.8 Å apart. The pairs that O bridges at over 140° are Cu–O–Cu at 3.89 Å (171°), all opposed.", "This is the lowest state found from 13 collinear starts. The list's distances and energies, per Cu, are from rougher runs with fewer k-points, on the structure relaxed from parallel spins. With the two compared states relaxed and with the full k-points, this state lies 77 meV per Cu below the state without moments. The list leaves out further states, from −4.2 up. In the list, the states at −4.5 and 0 are metals.", "Without a U, the gap in r²SCAN of a compound with moments on an open d shell can be several times too narrow."]}}